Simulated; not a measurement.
{"formula": "LaInO3", "space_group": "Pnma", "property": "relaxed structure and ground state", "method": {"name": "PBE", "program": "VASP 6.6.1", "in_general": "The crystal is relaxed with density functional theory in VASP, a plane-wave PAW code, using PBE, a GGA functional, with spin. DFT starts from a learned potential's guess (PET-MAD or PET-OMat) where that lies near the starting structure, and from the starting structure too where the guess goes far. A few collinear magnetic orders are tried wherever a moment survives, and the relaxation keeps the starting symmetry unless such an order lowers it. All this is at 0 K, for perfectly ordered crystals, without zero-point energy, spin–orbit coupling, a Hubbard U or long-range dispersion forces. VASP gives the energies, forces and stresses, and our own optimiser moves the atoms and the cell, with the stress corrected for the finite cutoff."}, "structure": {"cell": {"a": 6.006, "b": 8.34, "c": 5.768}, "sites": [["La", "4c", 0.0552, 0.25, 0.483], ["In", "4a", 0, 0, 0], ["O", "4c", 0.4501, 0.25, 0.619], ["O", "8d", 0.1971, 0.5631, 0.6949]], "relaxed_in": "PBE", "starting_structure": "a measured one from the Crystallography Open Database", "before_relaxation": {"space_group": "Pnma", "cell": {"a": 5.94, "b": 8.216, "c": 5.723}, "sites": [["La", "4c", 0.0551, 0.25, 0.4831], ["In", "4a", 0, 0, 0], ["O", "4c", 0.471, 0.25, 0.615], ["O", "8d", 0.209, 0.5623, 0.692]]}}, "values": {"volume_Å3_per_atom": 14.45, "density_g_per_cm3": 6.94, "formation_energy_eV_per_atom": -2.489, "band_gap_eV": 2.74, "least_direct_gap_eV": 2.74, "magnetic_order": "none"}, "measured": ["Measured at 295 K: a = 5.940 Å, b = 8.216 Å and c = 5.723 Å (Park et al., Acta Crystallographica C, 2003; COD 2013696). The relaxed volume is 3.4% larger. In the measured cell, the relaxed fractional coordinates put every atom within 0.13 Å of its measured place."], "notes_on_the_results": {"notes": ["Relaxed LaInO₃: space group Pnma, 20 atoms in the primitive cell, 14.45 Å³ per atom, 6.94 g/cm³", "Neighbours: La has 8 O at 2.38 to 3.01 Å [1 more O at 3.53 Å]. In has 6 O (2 at 2.19, 2 at 2.20 and 2 at 2.22 Å) [InO₆ octahedron]. O1 has 2 In at 2.22 Å and 2 La at 2.38 and 2.50 Å. O2 has 2 In at 2.19 and 2.20 Å and 3 La (1 at 2.40, 1 at 2.72 and 1 at 3.01 Å). The shortest La–In distance is 3.39 Å.", "Formation energy: −2.489 eV per atom, from double hcp La (space group P6_3/mmc), tetragonal In (space group I4/mmm) and O₂ molecules.", "Magnetism: no moments survive from a start with parallel spins.", "Band gap (PBE): 2.74 eV, direct, at Γ."]}, "run_times": {"this_calculation": ["VASP, PBE single point, 2 runs (20 atoms): 83 s (24 k-points, spin-polarised, light settings) and 2.2 min (72 k-points) on 32 vCPUs (Intel Xeon).", "The learned potential PET-OMat, finite-difference Hessian to precondition DFT's relaxation (20 atoms): 11 s on 4 vCPUs (AMD EPYC).", "VASP, PBE relaxation (20 atoms, 24 k-points, 3 steps): 2.0 min on 32 vCPUs (Intel Xeon).", "VASP, PBE single point with band energies (20 atoms, 36 k-points, bands at 76 k-points): 11 min on 32 vCPUs (Intel Xeon).", "Together these used 8.7 vCPU-hours."]}}